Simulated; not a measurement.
{"formula": "Co2FeGa", "space_group": "Fm-3m", "property": "relaxed structure and ground state", "method": {"name": "LDA", "program": "dft", "in_general": "The crystal is relaxed with density functional theory in a plane-wave PAW code, using LDA, the local density approximation, with spin. DFT starts from a learned potential's guess (PET-MAD or PET-OMat) where that lies near the starting structure, and from the starting structure too where the guess goes far. A few collinear magnetic orders are tried wherever a moment survives, and the relaxation keeps the starting symmetry unless such an order lowers it. All this is at 0 K, for perfectly ordered crystals, without zero-point energy, spin–orbit coupling, a Hubbard U or long-range dispersion forces.", "caveats": ["Its PAW files were made for PBE, and in tests two programs' LDA formation energies typically differed by 0.01 eV per atom, and by 0.02 in oxides."]}, "structure": {"cell": {"a": 5.571}, "sites": [["Co", "8c", 0.25, 0.25, 0.25], ["Fe", "4a", 0, 0, 0], ["Ga", "4b", 0.5, 0.5, 0.5]], "relaxed_in": "LDA", "starting_structure": "a measured one from the Crystallography Open Database", "before_relaxation": {"space_group": "Fm-3m", "cell": {"a": 5.737}, "sites": [["Co", "8c", 0.25, 0.25, 0.25], ["Fe", "4a", 0, 0, 0], ["Ga", "4b", 0.5, 0.5, 0.5]]}}, "values": {"volume_Å3_per_atom": 10.8, "density_g_per_cm3": 9.35, "formation_energy_eV_per_atom": -0.191, "band_gap_eV": 0.0, "magnetic_order": "ferromagnetic", "net_spin_moment_μB_per_formula_unit": 4.87, "largest_atomic_spin_moment_μB": 2.63}, "measured": ["Measured at an unlisted temperature: a = 5.737 Å (Buschow et al., Journal of Magnetism and Magnetic Materials 38, 1, 1983; COD 1524168). The relaxed volume is 8.4% smaller."], "notes_on_the_results": {"notes": ["Relaxed Co₂FeGa: space group Fm-3m, 4 atoms in the primitive cell, 10.80 Å³ per atom, 9.35 g/cm³", "Neighbours: Co has 4 Fe at 2.41 Å, 4 Ga at 2.41 Å and 6 Co at 2.79 Å. Fe has 8 Co at 2.41 Å and 6 Ga at 2.79 Å. Ga has 8 Co at 2.41 Å and 6 Fe at 2.79 Å. The shortest Fe–Fe distance is 3.94 Å and Ga–Ga 3.94 Å.", "Formation energy: −0.191 eV per atom, from ferromagnetic hcp Co (space group P6_3/mmc), hcp Fe (space group P6_3/mmc; LDA puts this form 160 meV per atom lower than bcc Fe) and α-Ga (space group Cmce).", "Magnetism: ferromagnetic, with a net moment of 4.87 μB per formula unit (μ₀M = 1.314 T). The moments within atomic spheres, whose radii are about 0.4 of each atom's shortest bond and so grow with it, are Co 1.16, Fe 2.63 μB.", "This is the lowest state found from nine collinear starts. On the structure relaxed from parallel spins, rougher runs with fewer k-points give the states these energies in meV per Co or Fe atom, by the share of pairs that are opposed: parallel, 0; 1/4 of Co–Fe at 2.41 Å, 1/3 of Co–Co at 2.78 Å and half of Fe–Fe at 3.94 Å (0.8 μB on Co), +103; 1/4 of Co–Fe at 2.41 Å, half of Co–Co at 2.78 Å and half of Fe–Fe at 3.94 Å (0.7 μB on Co), +117. With each relaxed and with the full k-points, the best other state of short period lies 114 meV per Co or Fe atom higher. An order that turns over less often, as with two layers up and two down, or unevenly, as with one spin in four, lies closer to parallel spins, at +103 meV per Co or Fe atom in the rougher runs, but isn't counted as the best other state. The list leaves out further states, from +129 up.", "Band gap (LDA): none, so it is a metal. The density of states at the Fermi level, averaged over about 0.1 eV, is 0.32 per eV per atom. Its spin polarisation is 33%, in favour of the majority spin."]}, "run_times": {"this_calculation": ["LDA single point, 8 runs: from 4 s (4 atoms, 6×6×6 k-mesh, spin-polarised) to 18 s (8 atoms, 1,323 k-points, spin-polarised) on 4 vCPUs (Intel Xeon), summing to 63 s.", "LDA relaxation, 2 runs (4 atoms, spin-polarised): 9 s (1,024 k-points, 6 steps) and 12 s (17×17×17 k-mesh, 5 steps) on 4 vCPUs (Intel Xeon).", "LDA relaxation (8 atoms, 500 k-points, spin-polarised, 6 steps): 9 s on 16 vCPUs (Intel Xeon).", "LDA single point, 3 runs (spin-polarised, light settings): from 5 s (4 atoms, 9×9×9 k-mesh) to 41 s (8 atoms, 512 k-points) on 4 vCPUs (Intel Xeon), summing to 67 s.", "LDA single point (16 atoms, 256 k-points, spin-polarised, light settings): 22 s on 16 vCPUs (Intel Xeon).", "LDA single point with band energies (4 atoms, 17×17×17 k-mesh, bands at 177 k-points, spin-polarised): 19 s on 4 vCPUs (Intel Xeon).", "Together these used 20 vCPU-minutes."]}}